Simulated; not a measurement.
{"series": "Ions by the loss of Cl from SiCl₃₋ₙ(OMe)ₙ, in the gas", "what_changes": "the number of Cl ligands that OMe replaces, n", "about": "These values are gathered from the members' own records, and the series may have further members that aren't given here. A pair of members is compared in the methods that have both. The methods disagree on it if two put it in opposite orders, each by more than any stated margin, and it's otherwise too close to tell if one is within that margin. Signs are counted likewise. A percentage is null where the mean size is within the margin. Agreement between methods doesn't show that they're right.", "quantities": [{"quantity": "the threshold at 0 K of dissociative attachment, with the electron on what is lost, in eV", "methods_and_checks": ["A threshold is the least energy that an electron has to bring for the parts at rest, with no barrier or resonance calculated, and a negative one means that the step gives out energy. Single points in PySCF, in a triple-zeta basis with diffuse functions (quadruple zeta for CCSD(T)), on ωB97X-D3(BJ) structures, with a shared spin–orbit shift and, unless the value is vertical, zero-point energy. A member may never have been made. Each ion has the lowest form that any start reached. Other isomers weren't searched for, and may lie lower. Thresholds of attachment aren't checked against measurements."], "members": [{"member": "e⁻ + SiCl3 → SiCl2 + Cl⁻", "ωB97M-V": -0.88, "PBE0-D3(BJ)": -0.53, "r²SCAN-D4": -0.43, "B2GP-PLYP-D3(BJ)": -0.67, "CCSD(T)": -0.75}, {"member": "e⁻ + SiCl2(OMe) → SiCl(OMe) + Cl⁻", "ωB97M-V": -1.03, "PBE0-D3(BJ)": -0.67, "r²SCAN-D4": -0.57, "B2GP-PLYP-D3(BJ)": -0.82, "CCSD(T)": -0.89}, {"member": "e⁻ + SiCl(OMe)2 → Si(OMe)2 + Cl⁻", "ωB97M-V": -0.99, "PBE0-D3(BJ)": -0.63, "r²SCAN-D4": -0.53, "B2GP-PLYP-D3(BJ)": -0.78, "CCSD(T)": -0.85}], "agreement": {"margin": 0.05, "all methods": {"on_each_member's_sign": {"agree": 3, "disagree": 0}, "on_each_pair's_order": {"agree": 2, "disagree": 0, "too_close_to_tell": 1}}, "PBE0-D3(BJ) against ωB97M-V": {"on_each_member's_sign": {"agree": 3, "disagree": 0}, "on_each_pair's_order": {"agree": 2, "disagree": 0, "too_close_to_tell": 1}, "mean_difference": 0.357, "mean_absolute_difference_as_percent_of_the_mean_size": 36.9, "mean_absolute_difference_in_changes_between_members_as_percent_of_their_mean_size": 6.7}, "r²SCAN-D4 against ωB97M-V": {"on_each_member's_sign": {"agree": 3, "disagree": 0}, "on_each_pair's_order": {"agree": 2, "disagree": 0, "too_close_to_tell": 1}, "mean_difference": 0.457, "mean_absolute_difference_as_percent_of_the_mean_size": 47.2, "mean_absolute_difference_in_changes_between_members_as_percent_of_their_mean_size": 6.7}, "B2GP-PLYP-D3(BJ) against ωB97M-V": {"on_each_member's_sign": {"agree": 3, "disagree": 0}, "on_each_pair's_order": {"agree": 2, "disagree": 0, "too_close_to_tell": 1}, "mean_difference": 0.21, "mean_absolute_difference_as_percent_of_the_mean_size": 21.7, "mean_absolute_difference_in_changes_between_members_as_percent_of_their_mean_size": 0.0}, "CCSD(T) against ωB97M-V": {"on_each_member's_sign": {"agree": 3, "disagree": 0}, "on_each_pair's_order": {"agree": 2, "disagree": 0, "too_close_to_tell": 1}, "mean_difference": 0.137, "mean_absolute_difference_as_percent_of_the_mean_size": 14.1, "mean_absolute_difference_in_changes_between_members_as_percent_of_their_mean_size": 6.7}}}, {"quantity": "the threshold at 0 K of dissociative ionisation, in eV", "methods_and_checks": ["A threshold is the least energy that an electron has to bring for the parts at rest, with no barrier or resonance calculated, and a negative one means that the step gives out energy. Single points in PySCF, in a triple-zeta basis with diffuse functions (quadruple zeta for CCSD(T)), on ωB97X-D3(BJ) structures, with a shared spin–orbit shift and, unless the value is vertical, zero-point energy. A member may never have been made. Each ion has the lowest form that any start reached. Other isomers weren't searched for, and may lie lower. The check that follows covers only the members that are marked as within it. On 16 measured thresholds of dissociative ionisation (of halomethanes, three hydrides and three carbonyls), ωB97M-V is off by a mean of 0.25 eV (2.1%), which passes the limit of 3% that was set beforehand, as do its trends."], "members": [{"member": "e⁻ + SiCl3 → SiCl2⁺ + Cl + 2 e⁻", "ωB97M-V": 12.33, "PBE0-D3(BJ)": 12.45, "r²SCAN-D4": 12.47, "B2GP-PLYP-D3(BJ)": 12.33, "CCSD(T)": 12.4}, {"member": "e⁻ + SiCl2(OMe) → SiCl(OMe)⁺ + Cl + 2 e⁻", "ωB97M-V": 11.72, "PBE0-D3(BJ)": 11.83, "r²SCAN-D4": 11.84, "B2GP-PLYP-D3(BJ)": 11.69, "CCSD(T)": 11.79}, {"member": "e⁻ + SiCl(OMe)2 → Si(OMe)2⁺ + Cl + 2 e⁻", "ωB97M-V": 11.2, "PBE0-D3(BJ)": 11.31, "r²SCAN-D4": 11.31, "B2GP-PLYP-D3(BJ)": 11.15, "CCSD(T)": 11.27}], "agreement": {"margin": 0.05, "all methods": {"on_each_member's_sign": {"agree": 3, "disagree": 0}, "on_each_pair's_order": {"agree": 3, "disagree": 0}}, "PBE0-D3(BJ) against ωB97M-V": {"on_each_member's_sign": {"agree": 3, "disagree": 0}, "on_each_pair's_order": {"agree": 3, "disagree": 0}, "mean_difference": 0.113, "mean_absolute_difference_as_percent_of_the_mean_size": 1.0, "mean_absolute_difference_in_changes_between_members_as_percent_of_their_mean_size": 0.9}, "r²SCAN-D4 against ωB97M-V": {"on_each_member's_sign": {"agree": 3, "disagree": 0}, "on_each_pair's_order": {"agree": 3, "disagree": 0}, "mean_difference": 0.123, "mean_absolute_difference_as_percent_of_the_mean_size": 1.0, "mean_absolute_difference_in_changes_between_members_as_percent_of_their_mean_size": 2.7}, "B2GP-PLYP-D3(BJ) against ωB97M-V": {"on_each_member's_sign": {"agree": 3, "disagree": 0}, "on_each_pair's_order": {"agree": 3, "disagree": 0}, "mean_difference": -0.0267, "mean_absolute_difference_as_percent_of_the_mean_size": 0.2, "mean_absolute_difference_in_changes_between_members_as_percent_of_their_mean_size": 4.4}, "CCSD(T) against ωB97M-V": {"on_each_member's_sign": {"agree": 3, "disagree": 0}, "on_each_pair's_order": {"agree": 3, "disagree": 0}, "mean_difference": 0.07, "mean_absolute_difference_as_percent_of_the_mean_size": 0.6, "mean_absolute_difference_in_changes_between_members_as_percent_of_their_mean_size": 0.0}}}, {"quantity": "the threshold at 0 K of dissociative attachment, with the electron on what remains, in eV", "methods_and_checks": ["A threshold is the least energy that an electron has to bring for the parts at rest, with no barrier or resonance calculated, and a negative one means that the step gives out energy. Single points in PySCF, in a triple-zeta basis with diffuse functions (quadruple zeta for CCSD(T)), on ωB97X-D3(BJ) structures, with a shared spin–orbit shift and, unless the value is vertical, zero-point energy. A member may never have been made. Each ion has the lowest form that any start reached. Other isomers weren't searched for, and may lie lower. Thresholds of attachment aren't checked against measurements."], "members": [{"member": "e⁻ + SiCl3 → SiCl2⁻ + Cl", "ωB97M-V": 1.63, "PBE0-D3(BJ)": 1.69, "r²SCAN-D4": 1.79, "B2GP-PLYP-D3(BJ)": 1.67, "CCSD(T)": 1.61}, {"member": "e⁻ + SiCl2(OMe) → SiCl(OMe)⁻ + Cl", "ωB97M-V": 2.23, "PBE0-D3(BJ)": 2.3, "r²SCAN-D4": 2.4, "B2GP-PLYP-D3(BJ)": 2.29, "CCSD(T)": 2.23}], "agreement": {"margin": 0.05, "all methods": {"on_each_member's_sign": {"agree": 2, "disagree": 0}, "on_each_pair's_order": {"agree": 1, "disagree": 0}}, "PBE0-D3(BJ) against ωB97M-V": {"on_each_member's_sign": {"agree": 2, "disagree": 0}, "on_each_pair's_order": {"agree": 1, "disagree": 0}, "mean_difference": 0.065, "mean_absolute_difference_as_percent_of_the_mean_size": 3.4, "mean_absolute_difference_in_changes_between_members_as_percent_of_their_mean_size": 1.7}, "r²SCAN-D4 against ωB97M-V": {"on_each_member's_sign": {"agree": 2, "disagree": 0}, "on_each_pair's_order": {"agree": 1, "disagree": 0}, "mean_difference": 0.165, "mean_absolute_difference_as_percent_of_the_mean_size": 8.5, "mean_absolute_difference_in_changes_between_members_as_percent_of_their_mean_size": 1.7}, "B2GP-PLYP-D3(BJ) against ωB97M-V": {"on_each_member's_sign": {"agree": 2, "disagree": 0}, "on_each_pair's_order": {"agree": 1, "disagree": 0}, "mean_difference": 0.05, "mean_absolute_difference_as_percent_of_the_mean_size": 2.6, "mean_absolute_difference_in_changes_between_members_as_percent_of_their_mean_size": 3.3}, "CCSD(T) against ωB97M-V": {"on_each_member's_sign": {"agree": 2, "disagree": 0}, "on_each_pair's_order": {"agree": 1, "disagree": 0}, "mean_difference": -0.01, "mean_absolute_difference_as_percent_of_the_mean_size": 0.5, "mean_absolute_difference_in_changes_between_members_as_percent_of_their_mean_size": 3.3}}}]}